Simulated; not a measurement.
{"formula": "Tl2Cd2(SO4)3", "space_group": "P2_13", "property": "the elastic constants, and the bulk, shear and Young's moduli", "method": {"name": "small strains, starting from the crystal as relaxed in MS2", "program": "VASP 6.6.1", "run_in": "MS2", "as_run": ["VASP strained the relaxed crystal, in MS2."], "in_general": "The cell is strained slightly along each independent direction, its atoms are relaxed, and the elastic constants are read from the stresses, in the ground state's own method and magnetic order. The moduli are Hill's means for a dense polycrystal at 0 K. They say how a perfect crystal gives at first, and nothing of when it yields or breaks. Our DFT code, VASP or ABINIT gives the forces and stresses, and our own scripts fit the constants to them. Outside our DFT code they also relax the atoms, and they correct VASP's stress for its cutoff."}, "notes": ["VASP strained the relaxed crystal, in MS2."], "caution": "Some of these results are doubtful; see the notes after them.", "values": {"bulk_modulus_in_GPa": null, "shear_modulus_in_GPa": null, "Young's_modulus_in_GPa": null}, "structure": {"cell": {"a": 10.398}, "sites": [["Tl", "4a", 0.052, 0.052, 0.052], ["Tl", "4a", 0.8162, 0.8162, 0.8162], ["Cd", "4a", 0.33, 0.33, 0.33], ["Cd", "4a", 0.5851, 0.5851, 0.5851], ["S", "12b", 0.0131, 0.2267, 0.3754], ["O", "12b", 0.0008, 0.5938, 0.1761], ["O", "12b", 0.0122, 0.0722, 0.745], ["O", "12b", 0.0256, 0.8192, 0.2246], ["O", "12b", 0.0836, 0.8525, 0.7494]], "relaxed_in": "MS2", "starting_structure": "a measured one from the Crystallography Open Database"}, "notes_on_the_results": {"notes": ["Stiffness: a strain of about 1% moves atoms by up to 0.54 Å, too far for the stresses to be taken as linear in it, so there are no reliable elastic constants. The crystal is very soft along that motion, or unstable. Atoms of the site O2 move furthest, one of them roughly along [1−20], under the strain ε₂ = +1%, ε₅ = −1.5%.", "A linear fit to the stresses all the same gives, in GPa, C₁₁ = 119, C₁₂ = 64.9, C₄₄ = 13.4 (atoms relaxed under strains of about 1%). Hill's mean of those gives a bulk modulus of 83.1 GPa and a shear modulus of 17.9 GPa. These numbers may be far off, and don't count as results."]}, "run_times": {"this_calculation": ["The learned potential PET-OMat, finite-difference Hessian to precondition DFT's relaxation, 2 runs (76 atoms): 48 s each on 4 vCPUs (AMD EPYC).", "VASP, MS2 relaxation in a fixed cell for the elastic constants, unconverged, 2 runs (76 atoms, 3×3×3 k-mesh, 26 steps): 7.9 to 8.3 h each on 32 vCPUs.", "VASP, MS2 single point for the elastic constants, 2 runs (76 atoms, 3×3×3 k-mesh): 44 to 46 min each on 16 vCPUs (AMD EPYC).", "Together these used 542 vCPU-hours."]}}